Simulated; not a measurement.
{"formula": "Cu2In", "space_group": "P6_3/mmc", "property": "Seebeck coefficient against doping and temperature", "of": {"carriers": "holes"}, "method": {"name": "Boltzmann equation at a constant relaxation time, on HSE06's bands with spin–orbit coupling, as our own script fitted them to its levels and r²SCAN's", "program": "The DFT code and BoltzTraP2 26.3.1", "known_error": "In our tests on five undoped semimetals at 300 K, it had the wrong sign in two, and missed the measured coefficients by 8 to 79 μV/K, while it gave another, Fe₂VAl, a false gap of about 1 eV. In later tests with the DFT code on ScAs and WSi₂, whose bands overlap by over 1 eV, it had the right signs, and missed their small coefficients by up to 7 μV/K. Our only test on a doped crystal whose bands overlap by over 0.1 eV in r²SCAN was Cu₃SbSe₄, which is really a semiconductor, and there it missed measured coefficients by up to 370 μV/K."}, "notes": ["Each mass is that of one parabolic band with as many holes and the same conductivity or Seebeck coefficient. Those are of the holes alone, and count the undoped crystal's own among them. The Seebeck mass is null where no such band was found.", "The values without an axis are for grains of all orientations side by side.", "While one sign of carrier conducts, the coefficient depends on how the relaxation time changes with energy, and not on its length. The second set of values has scattering in proportion to the density of states, which in doped crystals missed measurements by more, nearly always falling short, and sometimes had the wrong sign. Among undoped semimetals it had the measured sign in CoSi, NbP, NbAs, TaAs and ScAs, but on r²SCAN's bands not in Fe₂VAl.", "Doping only moves the Fermi level in the static crystal's bands, which is crude at 10²¹ per cm³. Phonon drag and polarons are left out, and whether the crystal can be so doped or so heated isn't calculated.", "The remaining notes are on the crystal's structure and ground state.", "A real form can lie above another if it is made at high pressure or temperature. DFT can also misrank two forms, as r²SCAN puts rutile above anatase, and hcp Co above bcc."], "caution": "Some of these results are doubtful; see the notes after them.", "values": {"seebeck_coefficient_microvolt_per_K": null}, "structure": {"cell": {"a": 4.405, "c": 5.31}, "sites": [["Cu", "2a", 0, 0, 0], ["Cu", "2c", "1/3", "2/3", 0.25], ["In", "2d", "1/3", "2/3", 0.75]], "relaxed_in": "r²SCAN", "starting_structure": "a calculated one from the Materials Project"}, "ground_state": {"method": "r²SCAN", "program": "dft", "energy_above_hull_meV_per_atom": 104, "magnetic_order": "none"}, "notes_on_the_results": {"notes": ["The fit to HSE06's levels misses by more than our check allows. The interpolation misses further points by about 18 meV, which is more than our check allows. So the figures are only a guide, and aren't counted as this crystal's values.", "The bands are r²SCAN's, corrected by a fit to HSE06's own levels at 43 k-points. Near the edges the fit misses a point that is left out of it by about 95 meV, on average.", "The bands have an overlap of 6.19 eV, against an overlap of 4.98 eV in r²SCAN with spin–orbit coupling. A narrow gap or an overlap can change much with the method, and these results with it. HSE06 was made self-consistent on a thin k-mesh, which can widen a narrow gap by about 0.05 eV.", "Within 0.3 eV of their top, the valence bands have maxima at A (one valley) and at A (one valley, 0.29 eV lower). Valleys with a barrier of under 15 meV between them count as one.", "BoltzTraP2 interpolated the bands from 786 k-points that symmetry leaves distinct, and misses further points in and around the overlap by about 18 meV.", "If the real crystal has a gap, even HSE06 may leave it too narrow or closed, since the structure was relaxed without one, which can move the bonds that set it.", "The undoped crystal's own electrons and holes change the coefficient by 10 μV/K or more up to 10²⁰ per cm³ at 300 K, up to 10²¹ at 600 K and up to 10²¹ at 900 K, and the second set's often at heavier doping and lower temperature too. Those values hang on the overlap, and on giving electrons and holes the same relaxation time.", "The undoped values hang on the overlap, and the coefficient above all on the assumption that electrons and holes have the same relaxation time. At 300 and 600 K the two sets disagree even in its sign, so the bands alone don't settle it.", "The highest power factor is sought among the dopings of 10¹⁷ to 10²¹ per cm³ that give the coefficient the carriers' own sign, and leave the Fermi level within 0.5 eV of the overlap. At 600 and 900 K it is still rising at one of those limits. At 300, 600 and 900 K its coefficient is under 100 μV/K in size, so the carriers' own conduction of heat would leave a poor thermoelectric.", "The remaining notes are on the crystal's structure and ground state.", "Another structure of this formula, one from Alexandria in space group Fd-3m, lies 102 meV per atom below the crystal."]}, "run_times": {"this_property": ["r²SCAN+SOC single point with band energies, 12 runs (6 atoms, 800 k-points): from 8 s (bands at 1 k-point) to 23 s (bands at 123 k-points) on 16 vCPUs, summing to 3.2 min.", "Gaussian-process model of a hybrid's correction to the bands, 4 runs: 2 s each on 4 vCPUs (AMD EPYC), summing to 8 s.", "HSE06+SOC single point with band energies, 3 runs (6 atoms, 4×4×4 k-mesh, light settings): from 74 s (bands at 2 k-points) to 6.1 min (bands at 18 k-points) on 16 vCPUs (AMD EPYC), summing to 11 min.", "BoltzTraP2, band interpolation and Boltzmann transport (6 atoms, 28 bands, 786 irreducible k-points): 77 s on 4 vCPUs (AMD EPYC).", "BoltzTraP2, band interpolation and search for valleys (6 atoms, 28 bands, 786 irreducible k-points): 50 s on 4 vCPUs (AMD EPYC).", "Together these used 3.9 vCPU-hours."]}}